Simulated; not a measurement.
{"formula": "Co2NbGa", "space_group": "P6_3/mmc", "property": "relaxed structure and formation energy", "method": {"name": "r²SCAN", "program": "dft", "known_error": "On magnetic metals in our tests, it missed measured formation enthalpies by 0.08 eV per atom and volumes by 2% on average. Its competing phases and elements may have used any of our builds. Put on one zero, their energies agreed within 0.13 meV per atom in nine of ten, but about one magnetic run in fifty ended in another state."}, "notes": ["A learned potential took the relaxation's first steps, and DFT finished it. No distortion of lower symmetry was looked for, except any that an order of spins or orbitals brings, so the crystal may be unstable against one.", "In our tests the cohesive energies of 22 transition metals missed by 0.4 eV per atom on average, and a compound carries its elements' errors in proportion.", "The states at the Fermi level are averaged over about 0.1 eV.", "r²SCAN puts the magnetic metals Cr, Fe and Co too low in energy beside many of their compounds, so one that has been made can seem unstable, most of all where that element is among its competing phases. In our tests, the formation energies of CoSb, Co₂P, Zr₂Co, HfCo₂, FeGe, FeSi and Cr₃Si lay about 0.1 to 0.2 eV per atom above measured ones, but those of Pt's alloys with Cr or Fe (CrPt₃, FePt, FePt₃ and Fe₃Pt) lay about as far below.", "r²SCAN can give a metal moments that are too large, or that the real one lacks, and can choose the wrong order."], "caution": "Some of these results are doubtful; see the notes after them.", "structure": {"cell": {"a": 4.047, "c": 7.678}, "sites": [["Co", "4f", "1/3", "2/3", 0.5977], ["Nb", "2c", "1/3", "2/3", 0.25], ["Ga", "2a", 0, 0, 0]], "relaxed_in": "r²SCAN", "before_relaxation": {"source": "a calculated one from the Open Quantum Materials Database", "space_group": "P6_3/mmc", "cell": {"a": 4.001, "c": 7.783}, "sites": [["Co", "4f", "1/3", "2/3", 0.5944], ["Nb", "2c", "1/3", "2/3", 0.25], ["Ga", "2a", 0, 0, 0]]}}, "values": {"formation_energy_eV_per_atom": -0.223, "energy_above_hull_meV_per_atom": 122, "cohesive_energy_eV_per_atom": 4.9, "band_gap_eV": 0.0, "states_at_fermi_level_per_eV_per_atom": 0.27, "unenhanced_sommerfeld_coefficient_mJ_per_K2_per_mol_of_atoms": 0.63, "density_g_per_cm3": 8.55, "volume_Å3_per_atom": 13.61, "magnetic_order": "antiferromagnetic", "kind_of_order_is_decided_in_this_method": true, "net_moment_μB_per_formula_unit": 0.0, "dimensions_of_bonding": 3, "is_polar": false, "nearest_neighbours_Å": {"Co–Co": 2.34, "Co–Ga": 2.45, "Co–Nb": 2.61}, "neighbours": {"Co": "4 Co (1 at 2.34 and 3 at 2.78 Å), 3 Ga at 2.45 Å and 4 Nb (3 at 2.61 and 1 at 2.67 Å)", "Nb": "8 Co (6 at 2.61 and 2 at 2.67 Å) and 6 Ga at 3.02 Å", "Ga": "6 Co at 2.45 Å and 6 Nb at 3.02 Å"}, "shortest_distances_of_other_pairs_Å": {"Ga–Ga": 3.84}, "lowest_mixture_of_other_formulas": [{"formula": "NbCoGa", "space_group": "P-62m", "share_of_atoms": 0.75, "formation_energy_eV_per_atom": -0.317, "structure_is_from": "Alexandria"}, {"formula": "Co", "share_of_atoms": 0.25}], "energy_above_that_mixture_meV_per_atom": 15}, "measured": ["Measured on Co2NbGa (Fm-3m): saturation moment per atom 0.347 μB (at 4.2 or 5 K).", "Measured on NbGaCo2 (Fm-3m): saturation moment per atom 0.4525 μB (5 K, SQUID magnetometry).", "Measured on NbGaCo2 (Fm-3m): volume 13.17 Å³/atom (diffraction)."], "notes_on_the_results": {"notes": ["The hull is built from a list of measured and predicted phases of these elements, in the same method. Most of those were relaxed by a learned potential and then loosely by DFT, which in a few left the potential's cell as it was. Where a further search of such a phase's structure and magnetic order ended lower and lowers the hull, that result counts.", "The formation energy is relative to ferromagnetic fcc Co (lower in r²SCAN than its usual form), bcc Nb and α-Ga.", "The crystal lies 122 meV per atom above another structure of this formula, a measured one (COD 1524143) in space group Fm-3m. That structure has a formation energy of −0.344 eV per atom and 13.0 Å³ per atom, and is listed with 4 atoms in its primitive cell. On its own mesh of k-points, that structure's gap is zero in r²SCAN.", "In its magnetic order, a distortion strains the crystal by up to 0.6%, which is averaged out in the structure that is given.", "It has no gap, as the valence and conduction bands overlap, by at least 0.52 eV."]}, "run_times": {"relaxation_and_ground_state": ["The learned potential PET-OMat, first guess at the structure, which DFT may not use (8 atoms): 9 s on 4 vCPUs (Intel Xeon).", "r²SCAN single point, 10 runs (8 atoms): from 11 s (405 k-points, light settings) to 41 s (405 k-points, spin-polarised, light settings) on 4 vCPUs (Intel Xeon), summing to 3.8 min.", "r²SCAN single point, 7 runs (16 atoms, spin-polarised): from 8 s (243 k-points, light settings) to 33 s (250 k-points, light settings) on 16 vCPUs, summing to 2.2 min.", "r²SCAN relaxation, 4 runs (spin-polarised): from 11 s (8 atoms, 405 k-points, 6 steps) to 26 s (8 atoms, 500 k-points, 11 steps) on 16 vCPUs, summing to 61 s.", "r²SCAN relaxation (8 atoms, 405 k-points, 6 steps): 20 s on 4 vCPUs (Intel Xeon).", "r²SCAN single point with band energies, 3 runs (16 atoms, 384 k-points, spin-polarised): from 31 s (bands at 11 k-points) to 45 s (bands at 198 k-points) on 16 vCPUs, summing to 1.9 min.", "Together these used 99 vCPU-minutes."]}}